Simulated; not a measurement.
{"formula": "Lu2Mo3O12", "space_group": "C2/c", "property": "electric field gradients and quadrupole couplings", "method": {"name": "r²SCAN", "program": "dft", "known_error": "In our tests on 74 crystals, 83 quadrupole couplings of various elements lay typically 10% from the measured ones, and within 25% four times in five, though small ones can be far off."}, "notes": ["The gradients are for atoms at rest. Vzz is the tensor's principal value of largest size. A coupling is the size of eQVzz/h, for the isotope's tabulated quadrupole moment Q (Stone, IAEA, INDC(NDS)-0833, 2021). A site's number counts its element's sites in the structure's order.", "Spin–orbit coupling is left out, which can move the gradients at and beside Lu. In our tests it moved some heavy elements' by next to nothing, and Bi's in Bi₂Se₃ by over half.", "The remaining notes are on the crystal's structure and ground state.", "In a wide-gap oxide of Ti, V, Nb, Ta, Mo or W, the gap in r²SCAN is typically 0 to 15% below the measured edge of absorption, by our tests."], "caution": "Some of these results are doubtful; see the notes after them.", "structure": {"cell": {"a": 7.421, "b": 11.173, "c": 11.193, "beta": 109.12}, "sites": [["Lu", "8f", 0.1669, 0.123, 0.0902], ["Mo", "4e", 0, 0.8716, 0.25], ["Mo", "8f", 0.1492, 0.388, 0.5594], ["O", "8f", 0.0569, 0.4613, 0.9159], ["O", "8f", 0.0515, 0.2809, 0.4439], ["O", "8f", 0.1299, 0.207, 0.8934], ["O", "8f", 0.133, 0.0463, 0.457], ["O", "8f", 0.1729, 0.0381, 0.7205], ["O", "8f", 0.2348, 0.313, 0.7067]], "relaxed_in": "r²SCAN", "starting_structure": "a guess, made by putting other elements into another crystal's structure, and relaxing or resizing it with learned potentials"}, "values": {"sites": {"Lu": {"Vzz_1e21_V_per_m2": -2.55, "asymmetry": 0.42, "isotope": "175Lu", "quadrupole_coupling_size_MHz": 215, "highest_NQR_line_MHz": 45.3}, "Mo1": {"Vzz_1e21_V_per_m2": -9.74, "asymmetry": 0.64, "isotope": "95Mo", "quadrupole_coupling_size_MHz": 5.18, "highest_NQR_line_MHz": 1.46}, "Mo2": {"Vzz_1e21_V_per_m2": 11.4, "asymmetry": 0.99, "isotope": "95Mo", "quadrupole_coupling_size_MHz": 6.08, "highest_NQR_line_MHz": 1.61}, "O1": {"Vzz_1e21_V_per_m2": 3.42, "asymmetry": 0.37, "Vzz_axis": "towards a neighbouring Mo", "isotope": "17O", "quadrupole_coupling_size_MHz": 2.12, "highest_NQR_line_MHz": 0.619}, "O2": {"Vzz_1e21_V_per_m2": 2.55, "asymmetry": 0.78, "Vzz_axis": "towards a neighbouring Mo", "isotope": "17O", "quadrupole_coupling_size_MHz": 1.58, "highest_NQR_line_MHz": 0.434}, "O3": {"Vzz_1e21_V_per_m2": 3.43, "asymmetry": 0.97, "Vzz_axis": "towards a neighbouring Mo", "isotope": "17O", "quadrupole_coupling_size_MHz": 2.12, "highest_NQR_line_MHz": 0.565}, "O4": {"Vzz_1e21_V_per_m2": 4.44, "asymmetry": 0.06, "Vzz_axis": "towards a neighbouring Mo", "isotope": "17O", "quadrupole_coupling_size_MHz": 2.75, "highest_NQR_line_MHz": 0.825}, "O5": {"Vzz_1e21_V_per_m2": 2.41, "asymmetry": 0.55, "Vzz_axis": "towards a neighbouring Mo", "isotope": "17O", "quadrupole_coupling_size_MHz": 1.49, "highest_NQR_line_MHz": 0.424}, "O6": {"Vzz_1e21_V_per_m2": 1.25, "asymmetry": 0.25, "Vzz_axis": "at 17° to its shortest bond (to Mo)", "isotope": "17O", "quadrupole_coupling_size_MHz": 0.773, "highest_NQR_line_MHz": 0.229}}}, "ground_state": {"method": "r²SCAN", "program": "dft", "energy_above_hull_meV_per_atom": 8, "magnetic_order": "none"}, "notes_on_the_results": {"notes": ["By Löwdin's projections, O1's p orbital along the axis of Vzz holds 1.54 electrons, and the two across it 1.67 each on average; O3's p orbital along the axis of Vzz holds 1.54 electrons, and the two across it 1.67 each on average; O4's p orbital along the axis of Vzz holds 1.53 electrons, and the two across it 1.68 each on average. These counts move charge from anions to cations, so they compare only between sites with like neighbours, and to about 0.03 electron. In our tests an imbalance of under 0.2 electron followed the gradient poorly.", "Where the asymmetry is near 1, Vzz's sign and axis say little.", "The remaining notes are on the crystal's structure and ground state.", "The crystal lies 8 meV per atom above another structure of this formula, one from the Materials Project in space group Pbcn."]}, "run_times": {"this_property": ["r²SCAN single point with electric field gradients (34 atoms, 96 k-points): 29 s on 16 vCPUs (AMD EPYC).", "r²SCAN single point (34 atoms, 96 k-points): 32 s on 16 vCPUs (AMD EPYC).", "Together these used 16 vCPU-minutes."]}}